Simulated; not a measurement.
{"formula": "LiTiF5", "space_group": "C2/c", "property": "point defect", "of": {"defect": "Ga on Ti's site"}, "method": {"name": "r²SCAN supercell at one k-point, searched from several starting structures in PBEsol, corrected for its size, and set against HSE06's band edges", "program": "VASP 6.6.1, with our DFT code for the band edges and the permittivity, and pydefect 0.10.1 for the correction", "known_error": "Twenty-four acceptors' levels were 0.26 eV from measured ones on average, and mostly too deep, and localised holes were up to 0.8 eV too deep; formation energies were 0.5 eV off for Schottky and Frenkel pairs, nearly all in halides, and a like calculation of neutral oxygen vacancies was 0.8 eV off."}, "notes": ["Charges from +1 to −1 were calculated, in a supercell of 70 atoms whose images lie 10.1 Å apart. There, at one mean-value k-point, away from Γ, VASP relaxed ten defect structures with PBEsol, and then, with r²SCAN, the best at each charge that the defect held. A relaxation stops, often at its first step in the second functional, once it is predicted to gain under 4 meV more in the first or 8 meV in the second, and that gain is counted. One that runs out of steps may have up to 50 meV left. The size correction (after Kumagai and Oba) uses a static permittivity of 5 to 26 by axis.", "No charge more negative than −1 was calculated, so any level at which this Ga takes electrons into its own s shell is missing. Only the nearest neighbours are listed, so longer bonds may be left out. HSE06 often makes so wide a gap too narrow, by a few tenths of an eV or, in the widest, by over 2 eV, so levels may lie further from one edge or both than is given, and one just inside the true gap may be missed. The edges' error also passes into the formation energies of charged states, and of those with a shallow or localised carrier.", "The remaining notes are on the crystal's structure and ground state.", "The gap of a halide in r²SCAN is typically 25 to 35% too narrow, by our tests."], "caution": "Some of these results are doubtful; see the notes after them.", "values": {"host_band_gap_eV": 6.38, "stable_charges": [0, -1], "further_charges_may_be_stable": true, "transition_levels": [{"charges": "0/-1", "above_valence_band_eV": 3.25, "below_conduction_band_eV": 3.12, "kind": "hole localised at the defect"}], "formation_energy_with_fermi_level_at_valence_band_top_eV": {"+1": 1.22, "0": 0.74, "-1": 3.99}, "formation_energy_with_fermi_level_in_mid_gap_eV": 0.74, "growth_for_these_energies": {"favours_the_defect": "most", "chemical_potentials_from_elements_at_0_K_eV": {"Ga": -8.34, "Ti": -13.75}, "in_equilibrium_with": ["the phases into which the crystal would decompose, in its place", "F₂ gas at 1000 K and 1 bar", "solid TiF₄ from the Materials Project", "solid GaF₃ from the Materials Project"]}, "unpaired_electrons": {"0": 1, "-1": 0}, "capture_of_a_carrier": {"charge_before": 0, "captures": "electron", "zero_phonon_line_eV": 3.12, "relaxation_energy_eV": 2.41, "mean_phonon_energy_meV": 55, "huang_rhys_factor": 43.9, "classical_barrier_to_nonradiative_capture_eV": 0.05, "emission_peak_if_radiative_eV": null, "emission_width_at_300_K_eV": null}}, "structure": {"cell": {"a": 8.129, "b": 6.733, "c": 7.559, "beta": 118.66}, "sites": [["Li", "4e", 0, 0.4414, 0.25], ["Ti", "4a", 0, 0, 0], ["F", "4e", 0, 0.9296, 0.25], ["F", "8f", 0.0299, 0.2632, 0.4564], ["F", "8f", 0.2445, 0.4653, 0.861]], "relaxed_in": "r²SCAN", "starting_structure": "a calculated one from the Alexandria database"}, "ground_state": {"method": "r²SCAN", "program": "our DFT code", "energy_above_hull_meV_per_atom": 12, "magnetic_order": "none"}, "notes_on_the_results": {"notes": ["Aligned by the mean electrostatic potential, HSE06's valence-band top lies 1.05 eV below r²SCAN's, and its conduction-band bottom 0.63 eV above r²SCAN's, whose gap is 4.69 eV with the supercell's settings. Unless it is said below, a deep level stays put while those edges move, so its depth changes by that edge's shift.", "At the level (0/−1) the hole is localised on a pair of F that were 2.64 Å apart. Its energy is taken from the orbital that it empties, in the distorted cell with that orbital filled, since r²SCAN would spread it out, and moves with the valence-band top from r²SCAN to HSE06. It isn't known whether the defect can turn positive, since no starting structure put a second hole into the first one's distortion.", "At a charge of −1, it has 6 F at 1.84 to 2.02 Å, where Ti had 6 F at 1.84 to 1.95 Å. At a charge of 0 the defect has the localised hole. It is shared by two F, which close from 2.64 to 2.03 Å and hold 60% and 38% of its orbital.", "At a charge of +1 it or the atoms near it can rearrange, but the best such structure that was found misses being stable by 0.48 eV where it comes nearest: it has 4 F at 1.74 to 1.85 Å, where Ti had 6 F at 1.84 to 1.95 Å (of which 2 F are now 2.92 Å away), and lies 0.8 Å off the site, and one F atom has moved 1.6 Å off its site, and two F have formed a bond of 1.43 Å.", "These energies put the crystal 12 meV per atom above its competing phases of other formulas, which is within the functional's error, so it is taken as level with them, which narrows the chemical potentials' range or fixes them.", "At a charge of 0 the defect can capture an electron from the conduction-band bottom, which frees 3.12 eV. The atoms then move, by 4.3 amu^½ Å in mass-weighted distance, and give 2.41 eV to phonons, so the emission peaks at 0.71 eV. Of that relaxation, 0.63 eV is the correction for the cell's size, mostly for the ions' polarisation beyond it. The motion and its forces are only those within the cell. By the forces that set off that motion, the phonons' mean energy is 55 meV, and so the Huang–Rhys factor is 44. That makes the band 0.86 eV wide at half its height in the cold, and 0.97 eV at 300 K. The two states' parabolas cross 0.05 eV up, which is the classical barrier to capture without light. Any error in HSE06's gap passes into these energies. Stiff modes rule the phonons' mean energy, so the Huang–Rhys factor is a lower bound. By these energies so much of what the capture frees goes to phonons that it would hardly give light, so its peak and width are only for information. The electron is taken from its band's edge, though by this method it first traps itself in this crystal, by 1.35 eV, which would lower the zero-phonon line by as much. In our tests in GaN, this method's emission peaks were 0.15 to 0.9 eV too low.", "By this method a hole also traps itself in the perfect crystal, by 2.10 eV, so no more than the rest of its depth binds it to the defect.", "F₂ is taken as no richer than at 1000 K and 1 bar, and all else is at 0 K. With the Fermi level less than 2.39 eV below the conduction-band bottom its energy is below zero, so it would form until it had pushed the Fermi level back."]}, "run_times": {"this_property": ["Our DFT code, r²SCAN single point (14 atoms, 63 k-points): 12 s on 4 vCPUs (Intel Xeon).", "Our DFT code, HSE06 single point with band energies (14 atoms, 32 k-points, bands at 1 k-point): 27 s on 16 vCPUs (Intel Xeon).", "Our DFT code, r²SCAN single point with band energies (14 atoms, 128 k-points, bands at 4 k-points): 10 s on 4 vCPUs (Intel Xeon).", "Our DFT code, r²SCAN DFPT Γ-point phonons, permittivity and Born charges with their ground state (14 atoms, 63 k-points, further k-points of its own for the field's response): 40 s on 16 vCPUs (Intel Xeon).", "pydefect, finite-size charge corrections, 17 runs: 2 to 3 s each on 4 vCPUs, summing to 36 s.", "Its runs, timed or not, include those on the perfect crystal, and any on an element, but not those behind its hull of competing phases."]}}